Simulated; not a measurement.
{"subject": "A step of wet etching: the Si–O bond of SiF₃–OSO₂OH, attacked in water by H₃O⁺ (hydrolysis), with 3 further water molecules", "context": "The cluster is a free molecule that stands for one site of SiO₂ in sulfuric acid, with no lattice to hold it. The etchant is met in acid baths. Clusters and etchants are crossed systematically, so this needn't be a workable etch, and one step's rate isn't a film's etch rate.", "cluster_smiles": "O=S(=O)(O)[O:2][Si:1](F)(F)F", "etchant_smiles": "[OH3+:3]", "numbered_atoms": "1 is the centre, 2 leaves it, and 3 or an atom like it attacks. Protons on N, O, S and halogens are free to move, so the names are of the starting forms.", "total_charge": 1, "method": {"search": "A learned potential (OrbMol-v2), with a correction for the solvent that we fitted to DFT, searched at random for the complexes, intermediates and saddles, with protons passing directly or by way of the other molecules. It kept only paths on which the named etchant breaks the named bond, though a water may bind the centre too, and which leave the cluster's other bonds whole. So an attack by another of the molecules, on another bond or on a capping group may be faster. Most of that search ran on a quicker network that we taught to copy the potential, which then refined the lowest. All structures are closed shells, so no path by way of radicals, or of the solid's own electrons and holes, was searched.", "structures_and_vibrations": "B3LYP-D4 in PySCF, in a C-PCM continuum of water with SMD's radii (but at least 2 Å for metals), then converged the lowest candidates, followed each saddle downhill to both its ends by relaxations in short steps, and gave the vibrations, by differences of its forces. Its basis is def2-SVP on H to F, and def2-TZVP on heavier atoms without the main groups' f functions, with diffuse functions on N, chalcogens and halogens. Every structure, vibration and energy here is from DFT or beyond. ", "energies": "Final energies are single points by PySCF, in the def2-TZVPD basis with density fitting, in SMD's continuum of water at 25 °C, with SMD18's radii for Br and I and at least 2 Å for each metal. Elements past Kr have def2's scalar-relativistic core potentials, and there is no other relativity, no spin–orbit coupling and no counterpoise correction. The second continuum is C-PCM, with 1.2 times the van der Waals radii (1.32 Å for H, and at least 2.4 Å for metals) and no surface tensions. The values in a vacuum are on the same structures. There most ions with two or more negative charges don't bind their last electrons, which only the basis holds in. CCSD(T) is a composite estimate of its basis limit in a vacuum, with ωB97M-V's solvation energy added: Hartree–Fock in quadruple zeta, MP2's correlation extrapolated from triple and quadruple zeta (both by PySCF), and Psi4's DLPNO-CCSD(T) less its local MP2 in triple zeta, with its normal cut-offs, but for a tight one on pairs and looser ones on triples. The bases are jun-cc-pV(n+d)Z for H, B to F and Al to Cl, cc-pwCVnZ for the d block, and aug-cc-pwCVnZ less its highest diffuse shell for the heavier p block, with core potentials from Cu on. The d block's outer cores and the heavier p block's d shells are correlated, and other cores are frozen. On 14 small reactions of ours, the local approximation was 0.014 eV (0.6% of their mean size) from canonical CCSD(T) on average, and at most 0.04 eV (3%), and bound every complex a little too weakly.", "charges_and_bond_orders": "Charges, Wiberg's bond orders (both in intrinsic atomic orbitals) and frontier levels are ωB97M-V's in SMD. Atoms are numbered by their lines in that point's own structure, and angles are in degrees.", "free_energies": "A free energy adds to each method's energy the zero-point and thermal terms of a rigid rotor and harmonic oscillator, with Grimme's free-rotor entropy for soft modes, at 1 mol/L. Each state is the lowest arrangement that was found for it, with no symmetry number or entropy of conformers, so values are for one bond. Changes of conformer and of hydrogen bonds, the moves of protons away from an intermediate's centre or within the reactants' and products' complexes, and a metal's uptake of water are all taken to be fast.", "barriers_and_rates": "The barrier is the largest rise in free energy along the path, from the separate reactants, their complex, or any intermediate that is reached before that rise's top. B3LYP-D4, with estimated thermal terms, judges which minima off the path are so reached. But where such a minimum seemed deep enough to raise the barrier, and its way in lay within about 30 kJ/mol of that top, ωB97M-V at 25 °C settles it for all methods. Every method's barrier is along the path that is lowest by ωB97M-V, which needn't be its own lowest. Rates are Eyring's, with no tunnelling or recrossing. The continuum is that of pure water at 25 °C at every temperature, which is a rough stand-in for a hot or concentrated bath, and its own entropy is counted in the energy. Bringing molecules together costs a gas's entropy here, so a barrier from the separate reactants probably grows too fast with temperature, by roughly 15 kJ/mol in 100 K, and these rates give no reliable activation energy."}, "known_errors": "These calculations missed their check against measurements, in every method. On 31 measured rates of molecules in water, ωB97M-V's barriers are 13 kJ/mol (17%) off on average, which is over a hundredfold in rate. It orders 49 of 53 clearly different pairs of molecules' rates rightly, but its differences are about as far off as the measured ones are large. Against 19 etch rates of Si, Ge and their compounds, each taken as one site's barrier, it's 27 kJ/mol (30%) off, and orders only 16 of 21 clear pairs rightly, so it doesn't predict selectivities. Its 22 activation energies are 30 kJ/mol (51%) too low on average. No molecule tested an oxidation, fluoride's attack on Si, or any bond of Si or Ge but Si–O, and nothing tested HfO₂, ZrO₂, a low-k film or any III–V compound but AlN. For Si–O bonds, ωB97M-V's barriers are 13 kJ/mol (19%) too high on average for four methylsiloxanes with H₃O⁺ and OH⁻, but 30 (30%) too low against six etch rates of silica. H₃O⁺ has to stay beside the bond, and one of its own few waters attacks, so its barrier is probably higher than in a bath. Water's own path also runs in such a bath, so a barrier above water's doesn't mean that this etchant slows the step. In our own tests, three new searches in place of the one, with an earlier and less thorough way of following them up, moved 102 barriers by 4 kJ/mol (6%) on average, 13 of them by over 10, and by at most 26. Converging and vibrating the structures again in a triple-zeta basis on every atom moved 21 smaller cases' barriers by 1.2 kJ/mol (1.4%) on average, and by at most 4. The forces leave out the grid's response. Adding it, on a finer grid, moved 34 structures' free energies by 0.3 kJ/mol on average (0.4% of a typical barrier), and by at most 3.", "separate_reactants": {"about": "The zero of every level is the cluster alone at 1 mol/L, and the etchant together with its waters at 1 mol/L, each in the continuum.", "cluster": {"centre": "Si6", "centre's_charge": 2.18, "centre's_neighbours": [{"atoms": "Si6–O5", "group": "O(S), which leaves", "length_ang": 1.633, "bond_order": 0.69, "charge": -0.94, "hydrogen_bonds_accepted": 0}, {"atoms": "Si6–F7", "group": "F", "length_ang": 1.571, "bond_order": 0.69, "charge": -0.55, "hydrogen_bonds_accepted": 0, "angle_from_the_leaving_atom": 111}, {"atoms": "Si6–F8", "group": "F", "length_ang": 1.572, "bond_order": 0.69, "charge": -0.55, "hydrogen_bonds_accepted": 0, "angle_from_the_leaving_atom": 111}, {"atoms": "Si6–F9", "group": "F", "length_ang": 1.569, "bond_order": 0.69, "charge": -0.55, "hydrogen_bonds_accepted": 0, "angle_from_the_leaving_atom": 107}], "highest_filled_eV": -12.368, "lowest_empty_eV": 0.474}, "etchant_with_its_waters": {"molecules": "H₃O⁺ + 3 H₂O", "highest_filled_eV": -12.24, "imaginary_modes_counted_as_real_per_cm": ["30i"]}}, "mechanism": "associative: the centre takes a new group, and the bond breaks afterwards", "lowest_path_found": [{"point": "the reactants' complex", "molecules": "SiSO₄F₃⁻ + 2 H₃O⁺ + 2 H₂O", "free_energy_at_25_C_kJ_per_mol": {"LC-ωPBE-D3(BJ)": -6.0}, "energy_without_thermal_terms_by_ωB97M-V_kJ_per_mol": -78.5, "centre": "Si6", "centre's_charge": 2.13, "centre's_neighbours": [{"atoms": "Si6–O5", "group": "O(S), which leaves", "length_ang": 1.617, "bond_order": 0.74, "charge": -0.96, "hydrogen_bonds_accepted": 0}, {"atoms": "Si6–F7", "group": "F", "length_ang": 1.583, "bond_order": 0.67, "charge": -0.56, "hydrogen_bonds_accepted": 0, "angle_from_the_leaving_atom": 111}, {"atoms": "Si6–F8", "group": "F", "length_ang": 1.577, "bond_order": 0.67, "charge": -0.56, "hydrogen_bonds_accepted": 0, "angle_from_the_leaving_atom": 114}, {"atoms": "Si6–F9", "group": "F", "length_ang": 1.575, "bond_order": 0.68, "charge": -0.56, "hydrogen_bonds_accepted": 0, "angle_from_the_leaving_atom": 109}]}, {"point": "saddle 1", "what": "Between the two ends of its descents, Si6–O13 forms.", "unstable_mode_per_cm": "139i", "that_mode_mostly_changes": ["Si6–O13"], "free_energy_at_25_C_kJ_per_mol": {"ωB97M-V": 15.1, "PBE0-D3(BJ)": 13.2, "LC-ωPBE-D3(BJ)": 16.5, "ωB97M-V in C-PCM": 46.4}, "energy_without_thermal_terms_by_ωB97M-V_kJ_per_mol": -68.8, "centre": "Si6", "centre's_charge": 2.08, "centre's_neighbours": [{"atoms": "Si6–O5", "group": "O(S), which leaves", "length_ang": 1.639, "bond_order": 0.69, "charge": -0.95, "hydrogen_bonds_accepted": 0}, {"atoms": "Si6–F7", "group": "F", "length_ang": 1.589, "bond_order": 0.66, "charge": -0.56, "hydrogen_bonds_accepted": 0, "angle_from_the_leaving_atom": 116}, {"atoms": "Si6–F8", "group": "F", "length_ang": 1.59, "bond_order": 0.65, "charge": -0.57, "hydrogen_bonds_accepted": 0, "angle_from_the_leaving_atom": 119}, {"atoms": "Si6–F9", "group": "F", "length_ang": 1.612, "bond_order": 0.62, "charge": -0.59, "hydrogen_bonds_accepted": 0, "angle_from_the_leaving_atom": 102}, {"atoms": "Si6–O13", "group": "OH₂", "length_ang": 2.244, "bond_order": 0.23, "charge": -0.68, "hydrogen_bonds_accepted": 1, "angle_from_the_leaving_atom": 79}]}, {"point": "intermediate 1", "what": "an adduct", "molecules": "SiH₂SO₅F₃⁻ + 2 H₃O⁺ + H₂O", "free_energy_at_25_C_kJ_per_mol": {"ωB97M-V": 11.9, "PBE0-D3(BJ)": 10.3, "r²SCAN-D4": 8.7, "LC-ωPBE-D3(BJ)": 11.5, "ωB97M-V in C-PCM": 48.4}, "energy_without_thermal_terms_by_ωB97M-V_kJ_per_mol": -73.1, "centre": "Si6", "centre's_charge": 2.06, "centre's_neighbours": [{"atoms": "Si6–O5", "group": "O(S), which leaves", "length_ang": 1.653, "bond_order": 0.67, "charge": -0.95, "hydrogen_bonds_accepted": 0}, {"atoms": "Si6–F7", "group": "F", "length_ang": 1.6, "bond_order": 0.64, "charge": -0.57, "hydrogen_bonds_accepted": 0, "angle_from_the_leaving_atom": 117}, {"atoms": "Si6–F8", "group": "F", "length_ang": 1.601, "bond_order": 0.64, "charge": -0.57, "hydrogen_bonds_accepted": 0, "angle_from_the_leaving_atom": 121}, {"atoms": "Si6–F9", "group": "F", "length_ang": 1.627, "bond_order": 0.6, "charge": -0.6, "hydrogen_bonds_accepted": 0, "angle_from_the_leaving_atom": 99}, {"atoms": "Si6–O13", "group": "OH₂", "length_ang": 2.032, "bond_order": 0.32, "charge": -0.66, "hydrogen_bonds_accepted": 1, "angle_from_the_leaving_atom": 81}]}, {"point": "held point 1", "what": "No lower saddle was found for this part, in which Si6–O13 forms. In its place this is the structure relaxed with Si6–O13 held apart, from which DFT falls to the bonded side when it's let go.", "force_left_on_that_bond_eV_per_ang": 0.01, "free_energy_at_25_C_kJ_per_mol": {"PBE0-D3(BJ)": 19.9, "r²SCAN-D4": 14.6, "LC-ωPBE-D3(BJ)": 14.8, "ωB97M-V in C-PCM": 47.2}, "energy_without_thermal_terms_by_ωB97M-V_kJ_per_mol": -56.2, "centre": "Si6", "centre's_charge": 2.05, "centre's_neighbours": [{"atoms": "Si6–O5", "group": "O(S), which leaves", "length_ang": 1.777, "bond_order": 0.51, "charge": -0.93, "hydrogen_bonds_accepted": 0}, {"atoms": "Si6–F7", "group": "F", "length_ang": 1.605, "bond_order": 0.63, "charge": -0.58, "hydrogen_bonds_accepted": 0, "angle_from_the_leaving_atom": 94}, {"atoms": "Si6–F8", "group": "F", "length_ang": 1.624, "bond_order": 0.61, "charge": -0.58, "hydrogen_bonds_accepted": 0, "angle_from_the_leaving_atom": 90}, {"atoms": "Si6–F9", "group": "F", "length_ang": 1.644, "bond_order": 0.58, "charge": -0.61, "hydrogen_bonds_accepted": 0, "angle_from_the_leaving_atom": 167}, {"atoms": "Si6–O10", "group": "OH₂", "length_ang": 1.737, "bond_order": 0.54, "charge": -0.69, "hydrogen_bonds_accepted": 0, "angle_from_the_leaving_atom": 82}, {"atoms": "Si6–O13", "group": "OH₂", "length_ang": 3.37, "bond_order": 0, "charge": -0.69, "hydrogen_bonds_accepted": 1, "angle_from_the_leaving_atom": 74}]}, {"point": "intermediate 2", "what": "an adduct", "molecules": "SiH₅SO₆F₃ + H₃O⁺ + H₂O", "free_energy_at_25_C_kJ_per_mol": {"ωB97M-V": -9.8, "PBE0-D3(BJ)": 0.1, "r²SCAN-D4": -7.3, "LC-ωPBE-D3(BJ)": -8.0, "ωB97M-V in C-PCM": 15.3}, "energy_without_thermal_terms_by_ωB97M-V_kJ_per_mol": -95.7, "centre": "Si6", "centre's_charge": 1.98, "centre's_neighbours": [{"atoms": "Si6–O5", "group": "O(S), which leaves", "length_ang": 1.812, "bond_order": 0.48, "charge": -0.91, "hydrogen_bonds_accepted": 0}, {"atoms": "Si6–F7", "group": "F", "length_ang": 1.675, "bond_order": 0.54, "charge": -0.6, "hydrogen_bonds_accepted": 1, "angle_from_the_leaving_atom": 92}, {"atoms": "Si6–F8", "group": "F", "length_ang": 1.646, "bond_order": 0.55, "charge": -0.62, "hydrogen_bonds_accepted": 0, "angle_from_the_leaving_atom": 94}, {"atoms": "Si6–F9", "group": "F", "length_ang": 1.647, "bond_order": 0.55, "charge": -0.62, "hydrogen_bonds_accepted": 0, "angle_from_the_leaving_atom": 91}, {"atoms": "Si6–O10", "group": "OH₂", "length_ang": 1.873, "bond_order": 0.41, "charge": -0.66, "hydrogen_bonds_accepted": 0, "angle_from_the_leaving_atom": 177}, {"atoms": "Si6–O13", "group": "OH₂", "length_ang": 1.833, "bond_order": 0.43, "charge": -0.68, "hydrogen_bonds_accepted": 0, "angle_from_the_leaving_atom": 88}]}, {"point": "saddle 2", "what": "Between the two ends of its descents, Si6–O13 breaks, H16 moves from O10 to O11 and H20 moves from O12 to O13.", "unstable_mode_per_cm": "247i", "that_mode_mostly_changes": ["O10–H16", "O11–H16"], "free_energy_at_25_C_kJ_per_mol": {"ωB97M-V": 15.0, "PBE0-D3(BJ)": 18.7, "r²SCAN-D4": 11.1, "LC-ωPBE-D3(BJ)": 13.8, "ωB97M-V in C-PCM": 37.4}, "energy_without_thermal_terms_by_ωB97M-V_kJ_per_mol": -48.4, "centre": "Si6", "centre's_charge": 2.02, "centre's_neighbours": [{"atoms": "Si6–O5", "group": "O(S), which leaves", "length_ang": 1.813, "bond_order": 0.47, "charge": -0.93, "hydrogen_bonds_accepted": 0}, {"atoms": "Si6–F7", "group": "F", "length_ang": 1.615, "bond_order": 0.61, "charge": -0.59, "hydrogen_bonds_accepted": 0, "angle_from_the_leaving_atom": 95}, {"atoms": "Si6–F8", "group": "F", "length_ang": 1.631, "bond_order": 0.6, "charge": -0.6, "hydrogen_bonds_accepted": 0, "angle_from_the_leaving_atom": 89}, {"atoms": "Si6–F9", "group": "F", "length_ang": 1.648, "bond_order": 0.57, "charge": -0.61, "hydrogen_bonds_accepted": 0, "angle_from_the_leaving_atom": 166}, {"atoms": "Si6–O10", "group": "OH", "length_ang": 1.713, "bond_order": 0.58, "charge": -0.77, "hydrogen_bonds_accepted": 1, "angle_from_the_leaving_atom": 82}, {"atoms": "Si6–O13", "group": "OH₂", "length_ang": 2.718, "bond_order": 0.08, "charge": -0.66, "hydrogen_bonds_accepted": 1, "angle_from_the_leaving_atom": 85}], "other_changing_bonds": [{"atoms": "O10–H16", "length_ang": 1.217, "bond_order": 0.4}, {"atoms": "O11–H16", "length_ang": 1.192, "bond_order": 0.43}, {"atoms": "O12–H20", "length_ang": 1.056, "bond_order": 0.59}, {"atoms": "O13–H20", "length_ang": 1.446, "bond_order": 0.23}], "other_imaginary_modes_counted_as_real_per_cm": ["72i"]}, {"point": "intermediate 3", "what": "an adduct", "molecules": "SiH₂SO₅F₃⁻ + 2 H₃O⁺ + H₂O", "free_energy_at_25_C_kJ_per_mol": {"ωB97M-V": 7.4, "PBE0-D3(BJ)": 6.1, "r²SCAN-D4": 4.2, "LC-ωPBE-D3(BJ)": 6.0, "ωB97M-V in C-PCM": 44.1}, "energy_without_thermal_terms_by_ωB97M-V_kJ_per_mol": -75.5, "centre": "Si6", "centre's_charge": 2.04, "centre's_neighbours": [{"atoms": "Si6–O5", "group": "O(S), which leaves", "length_ang": 1.852, "bond_order": 0.44, "charge": -0.93, "hydrogen_bonds_accepted": 0}, {"atoms": "Si6–F7", "group": "F", "length_ang": 1.615, "bond_order": 0.62, "charge": -0.59, "hydrogen_bonds_accepted": 0, "angle_from_the_leaving_atom": 88}, {"atoms": "Si6–F8", "group": "F", "length_ang": 1.659, "bond_order": 0.56, "charge": -0.62, "hydrogen_bonds_accepted": 0, "angle_from_the_leaving_atom": 176}, {"atoms": "Si6–F9", "group": "F", "length_ang": 1.616, "bond_order": 0.62, "charge": -0.59, "hydrogen_bonds_accepted": 0, "angle_from_the_leaving_atom": 89}, {"atoms": "Si6–O13", "group": "OH", "length_ang": 1.669, "bond_order": 0.67, "charge": -0.83, "hydrogen_bonds_accepted": 1, "angle_from_the_leaving_atom": 84}]}, {"point": "saddle 3", "what": "Between the two ends of its descents, Si6–O5 breaks.", "unstable_mode_per_cm": "148i", "that_mode_mostly_changes": ["O5–Si6"], "free_energy_at_25_C_kJ_per_mol": {"ωB97M-V": 10.2, "PBE0-D3(BJ)": 11.6, "r²SCAN-D4": 10.2, "LC-ωPBE-D3(BJ)": 12.0, "ωB97M-V in C-PCM": 51.0}, "energy_without_thermal_terms_by_ωB97M-V_kJ_per_mol": -69.9, "centre": "Si6", "centre's_charge": 2.07, "centre's_neighbours": [{"atoms": "Si6–O5", "group": "O(S), which leaves", "length_ang": 2.18, "bond_order": 0.26, "charge": -0.94, "hydrogen_bonds_accepted": 0}, {"atoms": "Si6–F7", "group": "F", "length_ang": 1.627, "bond_order": 0.6, "charge": -0.6, "hydrogen_bonds_accepted": 0, "angle_from_the_leaving_atom": 178}, {"atoms": "Si6–F8", "group": "F", "length_ang": 1.596, "bond_order": 0.64, "charge": -0.57, "hydrogen_bonds_accepted": 0, "angle_from_the_leaving_atom": 82}, {"atoms": "Si6–F9", "group": "F", "length_ang": 1.595, "bond_order": 0.64, "charge": -0.57, "hydrogen_bonds_accepted": 0, "angle_from_the_leaving_atom": 80}, {"atoms": "Si6–O11", "group": "OH", "length_ang": 1.634, "bond_order": 0.74, "charge": -0.88, "hydrogen_bonds_accepted": 1, "angle_from_the_leaving_atom": 82}], "other_imaginary_modes_counted_as_real_per_cm": ["27i"]}, {"point": "the products' complex", "molecules": "HSO₄⁻ + SiHOF₃ + 2 H₃O⁺ + H₂O", "energy_without_thermal_terms_by_ωB97M-V_kJ_per_mol": -81.6, "centre": "Si6", "centre's_charge": 2.15, "centre's_neighbours": [{"atoms": "Si6–O5", "group": "O(S), which leaves", "length_ang": 3.953, "bond_order": 0, "charge": -0.97, "hydrogen_bonds_accepted": 1}, {"atoms": "Si6–F7", "group": "F", "length_ang": 1.585, "bond_order": 0.66, "charge": -0.57, "hydrogen_bonds_accepted": 0}, {"atoms": "Si6–F8", "group": "F", "length_ang": 1.584, "bond_order": 0.66, "charge": -0.57, "hydrogen_bonds_accepted": 0}, {"atoms": "Si6–F9", "group": "F", "length_ang": 1.584, "bond_order": 0.66, "charge": -0.57, "hydrogen_bonds_accepted": 0}, {"atoms": "Si6–O10", "group": "OH", "length_ang": 1.595, "bond_order": 0.81, "charge": -0.91, "hydrogen_bonds_accepted": 1}], "imaginary_modes_counted_as_real_per_cm": ["29i"]}], "barrier": {"at_25_C_kJ_per_mol": {"ωB97M-V": 24.7, "PBE0-D3(BJ)": 31.3, "r²SCAN-D4": 27.2, "LC-ωPBE-D3(BJ)": 22.5, "ωB97M-V in C-PCM": 51.0}, "range_over_the_methods_kJ_per_mol": 28.5, "that_range_as_percent_of_ωB97M-V's_barrier": 115, "by_ωB97M-V_it_runs": "from intermediate 2 to saddle 2", "its_parts_by_ωB97M-V_kJ_per_mol": {"energy_in_a_vacuum": 84.1, "the_continuum": -36.8, "zero_point_energy": -17.1, "thermal_enthalpy": 2.5, "minus_T_times_entropy": -7.9}, "the_same_rise_by_the_structures'_B3LYP-D4_kJ_per_mol": 12.9}, "rates": [{"celsius": 25, "barrier_by_ωB97M-V_kJ_per_mol": 24.7, "log10_of_the_rate_per_second_with_1_mol_per_L_of_etchant": {"ωB97M-V": 8.5, "PBE0-D3(BJ)": 7.3, "r²SCAN-D4": 8.0, "LC-ωPBE-D3(BJ)": 8.8, "ωB97M-V in C-PCM": 3.9}}, {"celsius": 80, "barrier_by_ωB97M-V_kJ_per_mol": 29.5, "log10_of_the_rate_per_second_with_1_mol_per_L_of_etchant": {"ωB97M-V": 8.5, "PBE0-D3(BJ)": 8.1, "r²SCAN-D4": 8.7, "LC-ωPBE-D3(BJ)": 8.5, "ωB97M-V in C-PCM": 3.5}}, {"celsius": 160, "barrier_by_ωB97M-V_kJ_per_mol": 47.2, "log10_of_the_rate_per_second_with_1_mol_per_L_of_etchant": {"ωB97M-V": 7.3, "PBE0-D3(BJ)": 6.9, "r²SCAN-D4": 7.6, "LC-ωPBE-D3(BJ)": 7.2, "ωB97M-V in C-PCM": 3.1}}], "net_reaction": {"about": "That bond's reaction with the neutral reagent, between separate molecules in the continuum with no explicit water, each at 1 mol/L but for water, which is pure. Against eight measured equilibria, ωB97M-V's net reactions are 28 kJ/mol (109%) too favourable for the four in which HF replaces a borate's OH, and 6 (47%) off on average for the rest.", "smiles": "O + O=S(=O)(O)O[Si](F)(F)F >> O=S(=O)(O)O + O[Si](F)(F)F", "free_energy_at_25_C_kJ_per_mol": {"ωB97M-V": -49.6, "PBE0-D3(BJ)": -49.8, "r²SCAN-D4": -49.1, "LC-ωPBE-D3(BJ)": -49.2, "CCSD(T)": -48.2, "ωB97M-V in C-PCM": -48.1}, "energy_without_thermal_terms_by_ωB97M-V_kJ_per_mol": -33.6}, "other_saddles_or_held_points": {"about": "These are the structures' own B3LYP-D4 energies, with no thermal terms, above the reactants' complex. None is on the paths above.", "list": [{"between": ["the products' complex", "intermediate 2"], "is_a_saddle": true, "energy_kJ_per_mol": 37.5, "changing_bonds_ang": ["O–H 1.47", "O–Si 3.19", "O–H 1.05"]}, {"between": ["intermediate 2", "an adduct"], "is_a_saddle": true, "energy_kJ_per_mol": 43.2, "changing_bonds_ang": ["O–H 1.15", "O–H 1.27"]}, {"between": ["intermediate 1", "an adduct"], "is_a_saddle": true, "energy_kJ_per_mol": 57.3, "changing_bonds_ang": ["O–H 1.14", "O–H 1.29"]}, {"between": ["the products' complex", "an adduct"], "is_a_saddle": true, "energy_kJ_per_mol": 67.0, "changing_bonds_ang": ["O–Si 2.60"]}, {"between": ["an adduct", "an adduct"], "is_a_saddle": true, "energy_kJ_per_mol": 68.8, "changing_bonds_ang": ["O–H 1.20", "O–H 1.20"]}]}, "starts_in_the_search": 10354, "series": ["SiF₃ bound to a glass's dopant through O, in which what changes is the group that leaves", "SiF₃–OSO₂OH with each etchant"], "structures_ang": {"the separate cluster": ["O 1.394 1.017 0.937", "S 0.072 1.256 0.472", "O -0.309 2.484 -0.131", "O -0.877 0.892 1.655", "O -0.289 0.121 -0.589", "Si 0.321 -1.366 -0.879", "F 1.748 -1.266 -1.529", "F 0.421 -2.199 0.450", "F -0.664 -2.067 -1.879", "H -1.816 1.128 1.492"], "the reactants' complex": ["O 1.619 0.549 1.686", "S 1.262 1.773 0.966", "O -0.156 2.085 1.018", "O 2.143 2.880 1.198", "O 1.501 1.372 -0.608", "Si 2.016 -0.006 -1.276", "F 3.423 -0.427 -0.685", "F 1.048 -1.227 -1.029", "F 2.230 0.221 -2.820", "O -1.756 -1.774 0.751", "O -0.707 0.534 -2.580", "O -1.896 0.621 -0.345", "O 0.104 -1.391 2.466", "H -1.288 1.187 0.216", "H -0.792 1.361 -3.082", "H -1.511 -2.466 0.112", "H -2.591 -2.070 1.155", "H -1.019 -0.164 -3.179", "H -0.289 -1.160 3.329", "H -1.881 -0.307 0.050", "H -1.462 0.574 -1.288", "H 0.662 -0.601 2.150", "H -0.659 -1.562 1.793"], "saddle 1": ["O 1.222 0.000 3.359", "S 0.423 -0.303 2.204", "O 0.397 -1.718 1.848", "O -0.904 0.316 2.214", "O 1.161 0.354 0.919", "Si 1.323 1.906 0.418", "F 2.787 2.339 -0.024", "F 0.127 2.608 -0.360", "F 1.219 2.717 1.808", "O -2.468 0.442 0.155", "O -0.391 -2.697 -0.407", "O -0.985 -0.563 -1.675", "O 1.393 0.818 -1.543", "H 0.349 -3.180 -0.822", "H -0.149 -0.037 -1.750", "H -3.265 -0.107 0.277", "H -1.893 0.364 0.993", "H -0.068 -2.327 0.487", "H -0.629 -1.886 -1.001", "H -1.361 -0.636 -2.568", "H -1.922 0.056 -0.631", "H 2.090 0.139 -1.589", "H 1.544 1.393 -2.314"], "intermediate 1": ["O -0.574 -0.343 2.284", "S 0.864 -0.462 2.026", "O 1.695 -0.024 3.114", "O 1.237 -1.769 1.485", "O 1.134 0.505 0.769", "Si 0.778 2.087 0.450", "F 2.001 3.054 0.092", "F -0.670 2.529 -0.071", "F 0.568 2.608 1.977", "O -2.396 -0.423 0.453", "O 0.458 -2.647 -0.802", "O -0.970 -0.692 -1.666", "O 0.957 1.415 -1.460", "H 0.756 -2.316 0.121", "H -0.365 0.075 -1.771", "H -1.696 -0.403 1.197", "H -2.878 0.426 0.471", "H -0.090 -3.445 -0.677", "H -0.130 -1.912 -1.216", "H -1.433 -0.805 -2.514", "H -1.891 -0.489 -0.440", "H 1.788 0.944 -1.661", "H 0.854 2.088 -2.160"], "held point 1": ["O 2.236 1.654 1.109", "S 1.092 2.042 0.347", "O 1.130 3.260 -0.410", "O -0.082 2.128 1.406", "O 0.701 0.868 -0.553", "Si -0.513 0.684 -1.839", "F 0.379 1.413 -2.957", "F -1.494 1.722 -1.067", "F -1.723 0.210 -2.846", "O -0.119 -0.998 -1.652", "O 1.557 -1.958 -0.053", "O 0.074 -1.415 2.051", "O -1.966 -0.499 0.961", "H -0.919 2.424 0.994", "H 0.719 -1.627 1.305", "H 0.605 -1.407 -1.010", "H -0.579 -1.677 -2.178", "H 1.743 -2.905 -0.186", "H 2.417 -1.502 -0.095", "H 0.486 -0.743 2.624", "H -0.806 -1.003 1.614", "H -2.747 -1.053 1.131", "H -2.192 0.381 1.304"], "intermediate 2": ["O -0.727 2.810 -1.734", "S 0.453 1.807 -1.455", "O 1.249 1.799 -2.640", "O 1.106 2.218 -0.225", "O -0.207 0.458 -1.264", "Si -1.466 -0.145 -0.108", "F -2.210 1.355 -0.056", "F -0.563 0.167 1.233", "F -2.412 -0.676 -1.347", "O -2.752 -0.870 1.044", "O 2.448 0.581 1.331", "O 1.898 -1.795 0.551", "O -0.632 -1.777 -0.151", "H -1.461 2.661 -1.090", "H -3.673 -0.939 0.733", "H 2.088 -2.453 1.243", "H -2.764 -0.581 1.975", "H 3.403 0.757 1.227", "H 2.256 -0.384 1.015", "H 2.450 -2.050 -0.210", "H 1.945 1.223 0.736", "H -0.768 -2.338 -0.934", "H 0.339 -1.826 0.125"], "saddle 2": ["O 1.358 2.999 -0.516", "S 1.335 1.802 0.261", "O 0.850 1.898 1.623", "O 2.832 1.311 0.309", "O 0.643 0.651 -0.439", "Si -0.820 0.529 -1.504", "F -0.156 1.308 -2.753", "F -1.519 1.704 -0.615", "F -2.257 0.131 -2.204", "O -0.301 -1.098 -1.643", "O 1.574 -2.174 -0.579", "O -0.769 0.103 2.673", "O -1.966 -0.703 0.631", "H 2.962 0.557 0.921", "H -1.384 0.522 3.303", "H 0.655 -1.636 -1.116", "H -0.909 -1.727 -2.065", "H 1.817 -2.986 -1.059", "H 2.355 -1.591 -0.609", "H -1.317 -0.256 1.844", "H -0.143 0.811 2.331", "H -1.924 -1.671 0.548", "H -2.914 -0.485 0.655"], "intermediate 3": ["O -1.120 -0.192 3.188", "S -1.028 0.190 1.812", "O -2.291 0.289 1.088", "O -0.338 1.588 1.795", "O -0.141 -0.706 0.987", "Si 1.460 -1.602 1.236", "F 0.638 -2.756 2.010", "F 2.896 -2.424 1.358", "F 1.984 -0.376 2.149", "O -2.417 -0.383 -1.386", "O 0.250 0.019 -1.905", "O 0.379 2.243 -0.650", "O 1.535 -1.544 -0.430", "H -0.088 1.888 0.858", "H -2.989 0.247 -1.869", "H -1.490 -0.288 -1.738", "H 1.277 2.620 -0.626", "H 0.616 0.044 -2.809", "H -2.396 -0.110 -0.395", "H 0.344 0.954 -1.472", "H -0.186 2.933 -1.041", "H 0.798 -0.667 -1.319", "H 2.307 -1.968 -0.840"], "saddle 3": ["O 3.376 -1.350 -0.675", "S 2.130 -0.655 -0.791", "O 0.965 -1.447 -0.328", "O 1.895 -0.412 -2.333", "O 2.129 0.682 -0.165", "Si 0.574 2.210 -0.186", "F -0.547 3.388 -0.157", "F 0.088 1.421 1.113", "F 1.859 3.128 0.037", "O -2.315 -0.742 1.485", "O 0.271 1.576 -1.661", "O -1.549 -1.052 -0.955", "O 0.010 -1.669 2.099", "H 1.228 0.325 -2.420", "H -2.490 0.174 1.765", "H -3.084 -1.267 1.770", "H -0.930 -1.285 1.964", "H -0.420 2.000 -2.198", "H 0.489 -1.586 1.212", "H -1.953 -0.878 -0.029", "H -1.644 -0.240 -1.492", "H 0.480 -1.117 2.753", "H -0.560 -1.207 -0.809"], "the products' complex": ["O -0.405 -2.240 -1.367", "S 0.905 -1.722 -0.971", "O 1.294 -0.514 -1.683", "O 1.983 -2.781 -1.459", "O 1.049 -1.616 0.482", "Si 1.794 2.260 0.705", "F 2.605 3.552 0.276", "F 0.974 2.663 2.000", "F 2.858 1.165 1.124", "O 0.798 1.758 -0.435", "O -0.689 -0.520 2.063", "O -2.572 -0.811 -1.244", "O -1.782 1.030 0.340", "H 1.846 -3.654 -1.040", "H -2.322 -0.013 -0.639", "H 1.001 0.944 -0.980", "H 0.012 -0.968 1.476", "H -0.229 -0.032 2.773", "H -1.182 0.156 1.465", "H -1.739 -1.388 -1.333", "H -2.801 -0.470 -2.129", "H -2.408 1.723 0.613", "H -0.991 1.481 -0.037"]}, "run_times": ["search by a learned potential (OrbMol-v2) plus a model of solvation, 3 runs (13 to 23 atoms): 116 to 1,142 s each on 16 vCPUs (AMD EPYC, Intel Xeon).", "convergence of saddles, with the descents to their ends, by B3LYP-D4 in C-PCM water, in PySCF, 13 runs (23 atoms): 352 to 3,211 s each on 8 vCPUs (AMD EPYC, Intel Xeon).", "relaxation of the lowest candidates by B3LYP-D4 in C-PCM water, in PySCF, 7 runs (23 atoms): 134 to 658 s each on 8 vCPUs (AMD EPYC, Intel Xeon).", "vibrations by B3LYP-D4 in C-PCM water, in PySCF, 9 runs (23 atoms): 531 to 861 s each on 16 vCPUs (AMD EPYC, Intel Xeon).", "def2-TZVPD single points in PySCF, in four functionals in SMD water, and in ωB97M-V also in C-PCM and a vacuum, 20 runs (3 to 23 atoms): 18 to 1,329 s each on 4 vCPUs (AMD EPYC, Intel Xeon).", "search by a learned potential (OrbMol-v2) plus a model of solvation, 4 runs (3 to 10 atoms): 10 to 242 s each on 4 vCPUs (AMD EPYC).", "relaxation of the lowest candidates by B3LYP-D4 in C-PCM water, in PySCF, 5 runs (3 to 13 atoms): 16 to 310 s each on 4 vCPUs (AMD EPYC, Intel Xeon).", "vibrations by B3LYP-D4 in C-PCM water, in PySCF, 5 runs (3 to 13 atoms): 7 to 216 s each on 4 vCPUs (AMD EPYC, Intel Xeon)."]}